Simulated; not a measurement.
{"formula": "Bi2Sn3S6", "space_group": "C2/m", "property": "effective masses", "method": {"name": "r²SCAN+rVV10 without spin–orbit coupling or phonons, as the bare bands' conductivity masses, averaged over each edge's carriers at 300 K", "program": "The DFT code and BoltzTraP2 26.3.1", "known_error": "In our tests on two lead chalcogenides, of whose gaps spin–orbit coupling takes much, masses without it were about four times the measured ones or more."}, "notes": ["A carrier's mass is the harmonic mean over directions.", "The distance to the next band is the least at one k-point, among the states within 0.1 eV of the edge.", "A density-of-states mass gives the effective density of states at 300 K, and can lie under the conductivity mass where a band isn't parabolic.", "Coordinates of k are in the reciprocal axes of the conventional cell.", "The remaining notes are on the crystal's structure and ground state.", "The ground state's two gaps alone don't show whether spin–orbit coupling has inverted the bands.", "Without spin–orbit coupling, the gap in r²SCAN+rVV10 of a compound of Pb, Bi or Po can be far wider than the real one, as it is in PbTe and Bi₂Te₃.", "With spin–orbit coupling a gap in r²SCAN+rVV10 is usually too narrow, unless the bands are inverted, so it needn't be nearer the real one than the gap without."], "caution": "Some of these results are doubtful; see the notes after them.", "values": {"electron_mass_mₑ": 0.25, "electron_masses_by_direction_mₑ": {"along b": 0.17, "at 12° from the normal to the bc plane": 0.19, "at 12° from c": 1.5}, "electron_density_of_states_mass_mₑ": 0.31, "effective_density_of_conduction_states_at_300_K_per_cm3": 4.4e+18, "conduction_bottom_at": "zone-boundary point k = (1, 0, 0)", "distance_to_the_next_conduction_band_eV": 0.0, "hole_mass_mₑ": 0.25, "hole_masses_by_direction_mₑ": {"at 7° from a": 0.19, "along b": 0.21, "at 7° from the normal to the ab plane": 0.54}, "hole_density_of_states_mass_mₑ": 0.22, "effective_density_of_valence_states_at_300_K_per_cm3": 2.5e+18, "valence_top_at": "zone-boundary point k = (1, 0, 0)", "distance_to_the_next_valence_band_eV": 0.26}, "structure": {"cell": {"a": 13.348, "b": 4.039, "c": 20.783, "beta": 91.71}, "sites": [["Bi", "4i", 0.0964, 0, 0.132], ["Bi", "4i", 0.3565, 0, 0.4507], ["Sn", "4i", 0.0732, 0, 0.3689], ["Sn", "4i", 0.1894, 0, 0.7622], ["Sn", "4i", 0.3648, 0, 0.0487], ["S", "2a", 0, 0, 0], ["S", "2c", 0, 0, 0.5], ["S", "4i", 0.1753, 0, 0.2512], ["S", "4i", 0.252, 0, 0.8892], ["S", "4i", 0.271, 0, 0.5854], ["S", "4i", 0.4451, 0, 0.337], ["S", "4i", 0.4633, 0, 0.1592]], "relaxed_in": "r²SCAN+rVV10", "starting_structure": "a guess, made by putting other elements into another crystal's structure, and relaxing or resizing it with learned potentials"}, "ground_state": {"method": "r²SCAN+rVV10", "program": "dft", "energy_above_hull_meV_per_atom": 43, "magnetic_order": "none"}, "notes_on_the_results": {"notes": ["Spin–orbit coupling, which is left out, takes much of HSE06's gap, so the real masses may be far from these, and even several times lighter.", "With spin–orbit coupling HSE06 leaves little or no gap, so the real crystal may be a semimetal without these band edges."]}, "run_times": {"this_property": ["r²SCAN+rVV10 single point with band energies, 6 runs (22 atoms, 48 k-points): from 16 s (bands at 32 k-points) to 51 s (bands at 320 k-points) on 16 vCPUs (AMD EPYC), summing to 4.2 min.", "BoltzTraP2, band interpolation and Boltzmann transport (22 atoms, 5 bands, 717 irreducible k-points): 13 s on 4 vCPUs (AMD EPYC).", "Together these used 68 vCPU-minutes."]}}